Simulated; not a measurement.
{"formula": "ScZrIrZn", "space_group": "F-43m", "property": "optical response and colour of a metal", "method": {"name": "r²SCAN", "program": "dft", "known_error": "In our tests on 21 metals, its reflectance near 633 nm missed the measured one by 4 percentage points in the median, but by 19 to 28 in copper, TiN and AuAl₂, and in an earlier test by 38 in VN."}, "notes": ["The spectrum is that of independent particles, without local fields or spin–orbit coupling. The free electrons' damping isn't calculated, but taken as 0.1 eV. The transitions between bands are smeared by 0.1 eV, and their lifetimes, which would smooth peaks and dips, are left out.", "A reflectance is a flat surface's at normal incidence, and the colour is that of its mirror reflection in daylight. They and ε are means over polarisations. The film is free-standing and has that mean ε, and the sunlight is AM1.5G. The sphere is far smaller than the wavelength, and a value for a range is a mean over photon energy. The dip is the lowest clear local minimum from 390 to 750 nm, and its place is only rough.", "The lowest plasmon is taken as the first energy at which ε₁ rises through zero with an ε₂ under 2, or under 5 if that zero is sharp. The strongest peak of energy loss can lie far higher. Over 8 eV ε₁ often grazes zero, so the plasmon can be many eV wide, and another zero could have counted. Its energy hasn't been tested against measurement."], "values": {"unscreened_plasma_energy_of_free_electrons_eV": 2.81, "lowest_plasmon_eV": 14.41, "interband_onset_eV": null, "reflectance_percent": {"450 nm": 38, "550 nm": 37, "633 nm": 48, "650 nm": 50}, "permittivity_at_633_nm": {"ε1": -1.3, "ε2": 12}, "dip_in_reflectance": {"wavelength_nm": 480, "reflectance_percent": 35}, "interband_ε2": {"0.5 eV": 52, "0.75 eV": 44, "1 eV": 33, "1.25 eV": 34, "1.5 eV": 27, "2 eV": 11, "3 eV": 12, "5 eV": 13}, "plasmonic_quality_−ε1/ε2_at_633_nm": 0.11, "colour_CIELAB": {"L*": 69, "a*": 7, "b*": 2, "C*": 7}, "sunlight_absorbed_by_an_opaque_piece_percent": 48, "daylight_through_a_10_nm_film_percent": 40, "absorption_of_a_small_sphere_in_water_um2_per_um3": {"400 to 700 nm": 16, "700 to 1350 nm": 5.4}, "mean_interband_ε2_from_800_to_2500_nm": 37}, "structure": {"cell": {"a": 6.575}, "sites": [["Sc", "4a", 0, 0, 0], ["Zr", "4b", 0.5, 0.5, 0.5], ["Ir", "4c", 0.25, 0.25, 0.25], ["Zn", "4d", 0.75, 0.75, 0.75]], "relaxed_in": "r²SCAN", "starting_structure": "a calculated one from the Alexandria database"}, "ground_state": {"method": "r²SCAN", "program": "dft", "energy_above_hull_meV_per_atom": 36, "magnetic_order": "none"}, "notes_on_the_results": {"notes": ["The mean ε₁ first rises through zero at 0.53 eV, but with an ε₂ of 56 that is too damped to count as a plasmon. The lowest zero that is sharp, or has little loss, is the plasmon at 14.41 eV.", "Up to 8 eV, the mean ε₂ of the transitions between bands has a local peak of 20 at 3.9 eV. It is already over 1 at 0.3 eV, the lowest energy that is looked at, so no onset is given. A clear window, in which it stays under 1 just above the plasmon, is looked for only where the plasmon lies under 5 eV.", "Between 0.5 and 5 eV, a small sphere of it in water absorbs with its most prominent peak at 2.08 eV, where its cross-section for each volume is 18 μm² per μm³ and ε is 0.61 + 11i. By 5 eV that cross-section has risen further, to 39. The sphere's plasmon needs ε₁ near −3.5 and a small ε₂."]}, "run_times": {"this_property": ["r²SCAN single point with independent-particle optics (4 atoms, 1,024 k-points, 65 bands, k·p interpolation between the k-points): 28 s on 4 vCPUs (AMD EPYC)."]}}